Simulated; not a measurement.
{"formula": "Fe6Co", "space_group": "R-3", "property": "electric field gradients and quadrupole couplings", "method": {"name": "r²SCAN", "program": "dft", "known_error": "In our tests on 74 crystals, none a known magnet or with a U, 83 quadrupole couplings lay typically 10% from the measured ones, but small ones can be far off, and in four salts with nearly degenerate d orbitals Fe's Mössbauer splittings were mostly 1.6 to 3 times too large."}, "notes": ["The gradients are for atoms at rest. Vzz is the tensor's principal value of largest size. A coupling is the size of eQVzz/h, for the isotope's tabulated quadrupole moment Q (Stone, IAEA, INDC(NDS)-0833, 2021).", "The gradients are those of the magnetic state, whose order, uneven filling of the orbitals or slight distortion can give a site a gradient or an asymmetry that the structure's symmetry forbids. Where it makes a site's atoms differ, the largest is given. An NQR line leaves out the hyperfine field of that order, which would split it.", "The remaining notes are on the crystal's structure and ground state.", "r²SCAN puts the magnetic metals Cr, Fe and Co too low in energy beside many of their compounds, so one that has been made can seem unstable, most of all where that element is among its competing phases.", "r²SCAN can give a metal moments that are too large, or that the real one lacks, and can choose the wrong order."], "caution": "Some of these results are doubtful; see the notes after them.", "structure": {"cell": {"a": 10.631, "c": 2.483}, "sites": [["Fe", "18f", 0.0476, 0.2372, 0.6741], ["Co", "3a", 0, 0, 0]], "relaxed_in": "r²SCAN", "starting_structure": "a calculated one from the Alexandria database"}, "values": {"sites": {"Fe": {"Vzz_1e21_V_per_m2": -1.01, "asymmetry": 0.51}, "Co": {"Vzz_1e21_V_per_m2": 2.21, "asymmetry": 0.0, "Vzz_axis": "along c (towards a neighbouring Co)", "isotope": "59Co", "quadrupole_coupling_size_MHz": 22.4, "highest_NQR_line_MHz": 4.8}}}, "ground_state": {"method": "r²SCAN", "program": "dft", "energy_above_hull_meV_per_atom": 19, "magnetic_order": "ferromagnetic"}, "notes_on_the_results": {"notes": ["By Löwdin's projections, Co's d orbitals hold 7.74 electrons, and dxy + dx²−y² − (dxz + dyz)/2 − dz² is +0.07, with z along the axis of Vzz. These counts move charge from anions to cations, so they compare only between sites with like neighbours, and to about 0.03 electron. A positive imbalance makes Vzz more positive, but uneven p orbitals, which aren't counted, often outweigh it.", "At Fe, a coarser mesh of k-points may change the gradient by up to a quarter, or by 0.04 × 10²¹ V/m² where it is small.", "The remaining notes are on the crystal's structure and ground state.", "Another structure of this formula, one from Alexandria in space group R-3m, lies 11 meV per atom below the crystal."]}, "run_times": {"this_property": ["r²SCAN single point with electric field gradients, 2 runs (7 atoms, spin-polarised): 50 s (2,500 k-points) and 1.7 min (5,120 k-points) on 16 vCPUs (AMD EPYC).", "r²SCAN single point (7 atoms, 1,280 k-points, spin-polarised): 44 s on 16 vCPUs (AMD EPYC).", "Together these used 52 vCPU-minutes."]}}